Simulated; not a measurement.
{"formula": "K2CuCl2F2", "space_group": "Cmce", "property": "refractive index and optical absorption", "method": {"name": "r²SCAN by independent particles, moved to HSE06's gap, without excitons, local fields, phonons or spin–orbit coupling", "program": "dft", "known_error": "We have no test on magnets, and in our tests on 54 other crystals with direct gaps over 1.2 eV, it missed the refractive index measured below the gap by 3% on average."}, "notes": ["The onsets share the error of HSE06's gap. In our tests on 44 magnetic insulators of 3d metals, HSE06 missed the measured gap, mostly an edge of absorption, by 0.7 eV on average, and was usually too wide.", "Coordinates of k are in the reciprocal axes of the conventional cell.", "The remaining notes are on the crystal's structure and ground state.", "r²SCAN can choose the wrong magnetic order, or give one to a crystal that really has none."], "caution": "Some of these results are doubtful; see the notes after them.", "structure": {"cell": {"a": 14.682, "b": 6.188, "c": 6.188}, "sites": [["K", "8d", 0.3782, 0, 0], ["Cu", "4a", 0, 0, 0], ["Cl", "8d", 0.1578, 0, 0], ["F", "8f", 0, 0.2169, 0.2169]], "relaxed_in": "r²SCAN", "starting_structure": "a calculated one from the Materials Project"}, "values": {"refractive_index_at_long_wavelengths": 1.6, "electronic_permittivity": 2.57, "refractive_index_at_589_nm": 1.63, "refractive_index_at_589_nm_by_polarisation": {"along a": 1.68, "along b": 1.6, "along c": 1.6}, "birefringence_at_long_wavelengths": 0.073, "birefringence_at_589_nm": 0.075, "abbe_number": 29, "onset_of_direct_absorption_at_1_per_μm_eV": 4.22, "onset_above_band_gap_eV": 0.33, "onset_of_direct_absorption_at_10_per_μm_eV": 4.25, "direct_absorption_at_589_nm_per_μm": 0, "efficiency_of_an_ideal_solar_cell_0.5_μm_thick_by_direct_absorption_percent": 0.0}, "ground_state": {"method": "r²SCAN", "program": "dft", "energy_above_hull_meV_per_atom": 0, "magnetic_order": "ferromagnetic", "kind_of_order_is_decided_in_this_method": false}, "notes_on_the_results": {"notes": ["Every transition is moved up by 2.41 eV, which makes the least direct gap 4.22 eV, as in HSE06. The band gap in HSE06 is 3.89 eV, and without a phonon or the flip of a spin nothing is absorbed between the two.", "The transition across r²SCAN's least direct gap, at a point near k = (1, 0.34, 0), is weak: its Kane energy 2|p|²/m is 0.15 eV, as a mean over polarisations (0.00 along a, 0.00 along b and 0.45 along c). No transition at that point up to 3.0 eV higher has a mean Kane energy of 1 eV. But absorption is strong just above that gap, so the transition across the least direct gap doesn't describe the edge.", "Some polarisation reaches 1 per μm at 4.22 eV, and at 4.36 eV all of them do, a spread of 0.15 eV. By axis, it is first reached at 4.36 eV along a, 4.22 eV along b and 4.22 eV along c.", "Up to 11 eV, the mean ε₂, smoothed by 0.1 eV, has peaks of 2.1 at 4.4 eV, 1.4 at 5.7 eV, 0.63 at 7.4 eV and 0.95 at 8.0 eV.", "The shift exceeds the gap that it corrects, so the strength of the absorption near the edge is uncertain. Where that absorption is strong, the index is uncertain too, even at long wavelengths. In a magnet one shift for all transitions is crude, and those within an ion's own shell, which colour many such crystals, are missing.", "The remaining notes are on the crystal's structure and ground state.", "The magnetic order is undecided, since the lowest states are too close to rank with confidence.", "Without a U, the gap in r²SCAN of a compound with moments on an open d shell can be several times too narrow."]}, "run_times": {"this_property": ["HSE06 single point with band energies (14 atoms, 36 k-points, bands at 7 k-points, spin-polarised): 38 s on 16 vCPUs (AMD EPYC).", "r²SCAN single point with independent-particle optics (14 atoms, 144 k-points, 36-point k-mesh for the optics, 121 bands, k·p interpolation between the k-points, spin-polarised): 19 s on 16 vCPUs (AMD EPYC).", "r²SCAN single point with independent-particle optics (14 atoms, 144 k-points, 1 k-point for the optics, 23 empty bands, spin-polarised): 18 s on 16 vCPUs (AMD EPYC).", "Together these used 20 vCPU-minutes."]}}